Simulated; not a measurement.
{"formula": "LuPO4", "space_group": "I4_1/amd", "property": "the elastic constants, and the bulk, shear and Young's moduli, in a hybrid", "method": {"name": "small strains in a hybrid, starting from the crystal as relaxed in B3LYP", "program": "dft", "run_in": "B3LYP", "as_run": ["The DFT code strained the relaxed crystal in B3LYP. Its stresses are corrected for a coarse k-mesh by runs of r²SCAN."], "by_quantity": ["bulk modulus: B3LYP, Hill's mean"], "in_general": "The crystal is strained slightly along each independent direction, in the hybrid that relaxed it and its own magnetic order. Each cell's atoms are relaxed on a coarse k-mesh, and r²SCAN's change of stress on a fine one corrects for that, except in a magnetic or correlated insulator, or where a strain nearly closes r²SCAN's gap. The moduli are Hill's means at 0 K. The DFT code relaxes the crystal and each strained cell's atoms, and gives the stresses. Our own scripts combine them and fit the constants."}, "notes": ["The DFT code strained the relaxed crystal in B3LYP. Its stresses are corrected for a coarse k-mesh by runs of r²SCAN."], "caution": "Some of these results are doubtful; see the notes after them.", "values": {"bulk_modulus_in_GPa": 148, "shear_modulus_in_GPa": 72, "Young's_modulus_in_GPa": 185}, "structure": {"origin_choice": 2, "cell": {"a": 6.867, "c": 6}, "sites": [["Lu", "4a", 0, 0.75, 0.125], ["P", "4b", 0, 0.25, 0.375], ["O", "16h", 0, 0.0752, 0.2136]], "relaxed_in": "B3LYP", "starting_structure": "a measured one from the Crystallography Open Database"}, "notes_on_the_results": {"notes": ["Elastic constants in GPa (atoms relaxed under strains of about 1%, x along a and y in the plane of a and b): C₁₁ = 270, C₁₂ = 28.1, C₁₃ = 100, C₃₃ = 382, C₄₄ = 80.9, C₆₆ = 24.6.", "A polycrystal, by Hill's mean: bulk modulus 148 GPa, shear modulus 71.7 GPa, Young's modulus 185 GPa, Poisson's ratio 0.29. The crystal is so anisotropic that the mean is only a rough guide, since Reuss's and Voigt's bounds put the shear modulus between 59.9 and 83.5 GPa.", "Held at B3LYP's lattice and not its own, and with its atoms relaxed, r²SCAN gives a bulk modulus of 139 GPa and a shear modulus of 71.4 GPa."]}, "run_times": {"this_calculation": ["r²SCAN relaxation in a fixed cell for the elastic constants, 3 runs (12 atoms, 5×5×5 k-mesh): from 11 s to 13 s (both of those: 4 steps) on 4 vCPUs (AMD EPYC), summing to 36 s.", "r²SCAN relaxation in a fixed cell for the elastic constants, 2 runs (12 atoms, 5×5×5 k-mesh, 5 steps): 7 s each on 16 vCPUs (AMD EPYC).", "B3LYP relaxation in a fixed cell for the elastic constants, 4 runs (12 atoms, 3×3×3 k-mesh, 3 steps): 8 to 10 s each on 16 vCPUs (AMD EPYC), summing to 36 s.", "r²SCAN single point for the elastic constants, 8 runs (12 atoms): from 3 s (3×3×3 k-mesh) to 9 s (5×5×5 k-mesh) on 4 vCPUs, summing to 43 s.", "Together these used 19 vCPU-minutes."]}}